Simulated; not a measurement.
{"formula": "HoIrSn", "space_group": "P-62m", "property": "plasma frequency and Fermi velocity", "method": {"name": "r²SCAN", "program": "Our DFT code and BoltzTraP2 26.3.1", "known_error": "In our tests on 28 metals, its plasma frequencies missed the measured ones by 13% in the median and were mostly too high, most of all in the magnets Fe and FeSn, at 1.7 and 2.6 times the measured."}, "notes": ["BoltzTraP2 interpolated the bands from 260 irreducible k-points. The sums over the Fermi surface are at 300 K, without spin–orbit coupling. The plasma frequency is Drude's, unscreened. All electrons are taken to have one mean free path λ, which isn't calculated. Correlations that make electrons heavier are left out.", "The remaining notes are on the crystal's structure and ground state.", "Ho is calculated as trivalent, with its 4f electrons held in the core, so their moment and levels are left out. Its PAW file is pslibrary's, regenerated with an added f projector that was set by agreement with VASP.", "The ground state's values with spin–orbit coupling are our DFT code's without it, plus the changes that VASP finds in r²SCAN, since our DFT code can't add it with our PAW files that hold 4f electrons in the core."], "caution": "The crystal's structure or ground state is in some doubt; see the notes after the results.", "structure": {"cell": {"a": 7.46, "c": 3.874}, "sites": [["Ho", "3f", 0.4052, 0, 0], ["Ir", "1a", 0, 0, 0], ["Ir", "2d", "1/3", "2/3", 0.5], ["Sn", "3g", 0.7388, 0, 0.5]], "relaxed_in": "r²SCAN", "starting_structure": "a calculated one from the Materials Project"}, "values": {"plasma_frequency_eV": 3.42, "rms_fermi_velocity_1e5_m_per_s": 3.7, "resistivity_times_mean_free_path_1e-16_ohm_m2": 18.3, "lowest_plasma_frequency_eV": 2.89, "highest_plasma_frequency_eV": 4.28, "resistivity_times_mean_free_path_along_best_axis_1e-16_ohm_m2": 11.5, "resistivity_times_mean_free_path_along_worst_axis_1e-16_ohm_m2": 26.1}, "ground_state": {"method": "r²SCAN", "program": "our DFT code", "energy_above_hull_meV_per_atom": 0, "magnetic_order_without_4f_moments": "none"}, "notes_on_the_results": {"notes": ["The plasma frequency is 2.89 eV in the ab plane and 4.28 along c, with a root mean square of 3.42. On their own k-mesh, these sums have 0.68 states per eV and atom at the Fermi level.", "The resistivity times λ is 26.1 × 10⁻¹⁶ Ω m² in the ab plane and 11.5 along c, with a harmonic mean of 18.3.", "The remaining notes are on the crystal's structure and ground state.", "Learned potentials relaxed some other structures of this formula and put them higher, and DFT didn't calculate them, so one may still be lower."]}, "run_times": {"this_property": ["Our DFT code, r²SCAN single point with band energies, 2 runs (9 atoms, 270 k-points): 25 s (bands at 56 k-points) and 32 s (bands at 108 k-points) on 4 vCPUs (AMD EPYC).", "Our DFT code, r²SCAN single point with band energies, 3 runs (9 atoms, 270 k-points): from 18 s (bands at 260 k-points) to 25 s (bands at 320 k-points) on 16 vCPUs (AMD EPYC), summing to 67 s.", "BoltzTraP2, band interpolation and Boltzmann transport, 3 runs (9 atoms, 6 bands): from 7 s (260 irreducible k-points) to 8 s (108 irreducible k-points) on 4 vCPUs (AMD EPYC), summing to 23 s.", "Together these used 23 vCPU-minutes."]}}